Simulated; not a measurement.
{"formula": "GaAl3P4", "space_group": "P-43m", "property": "point defect", "of": {"defect": "V on Ga's site"}, "method": {"name": "r²SCAN supercell at one k-point, searched from several starting structures in PBEsol, corrected for its size, and set against HSE06's band edges, with the energies of the states that are stable or nearly so from a larger supercell of 96 atoms", "program": "VASP 6.6.1, with our DFT code for the band edges and the permittivity, and pydefect 0.10.1 for the correction", "known_error": "Twenty-nine levels of Ti to Cu, nearly all in tetrahedral semiconductors, were 0.2 eV from measured ones on average, but both in gaps of over 3.5 eV were 0.8 too high; formation energies were 0.5 eV off for Schottky and Frenkel pairs, nearly all in halides, and a like calculation of neutral oxygen vacancies was 0.8 eV off; those tests had no larger supercell."}, "notes": ["Where V has a partly filled d or f shell, its levels are less sure, since r²SCAN misplaces such a shell.", "Only the nearest neighbours are listed, so longer bonds may be left out.", "The remaining notes are on the crystal's structure and ground state.", "The gap in r²SCAN is typically 20 to 30% too narrow, by our tests."], "structure": {"cell": {"a": 5.474}, "sites": [["Ga", "1a", 0, 0, 0], ["Al", "3c", 0, 0.5, 0.5], ["P", "4e", 0.2502, 0.2502, 0.2502]], "relaxed_in": "r²SCAN", "starting_structure": "an ordered model of a disordered alloy, made by putting other elements into a structure from the Materials Project or the Crystallography Open Database and relaxing it with the learned potential PET-OMat"}, "values": {"host_band_gap_eV": 2.31, "stable_charges": [1, 0, -1], "transition_levels": [{"charges": "+1/0", "above_valence_band_eV": 0.34, "below_conduction_band_eV": 1.98}, {"charges": "0/-1", "above_valence_band_eV": 2.05, "below_conduction_band_eV": 0.27}], "formation_energy_with_fermi_level_at_valence_band_top_eV": {"+2": 1.33, "+1": 1.24, "0": 1.58, "-1": 3.63, "-2": 6.61}, "formation_energy_with_fermi_level_in_mid_gap_eV": 1.58, "growth_for_these_energies": {"favours_the_defect": "most", "chemical_potentials_from_elements_at_0_K_eV": {"V": -0.96, "Ga": -0.17}, "in_equilibrium_with": ["solid AlP from the Materials Project", "solid VP from the Materials Project"]}, "unpaired_electrons": {"+1": 1, "0": 2, "-1": 3}, "capture_of_a_carrier": {"charge_before": 1, "captures": "electron", "zero_phonon_line_eV": 1.98, "relaxation_energy_eV": 0.18, "mean_phonon_energy_meV": 46, "huang_rhys_factor": 3.8, "classical_barrier_to_nonradiative_capture_eV": 4.55, "emission_peak_if_radiative_eV": 1.8, "emission_width_at_300_K_eV": 0.25}}, "ground_state": {"method": "r²SCAN", "program": "our DFT code", "energy_above_hull_meV_per_atom": 3, "magnetic_order": "none"}, "notes_on_the_results": {"notes": ["Charges from +2 to −2 were calculated, in a supercell of 48 atoms whose images lie 9.5 Å apart. There, at one mean-value k-point, away from Γ, VASP relaxed 21 defect structures with PBEsol, and then, with r²SCAN, the best at each charge that the defect held. A relaxation stops, often at its first step in the second functional, once it is predicted to gain under 4 meV more in the first or 8 meV in the second, and that gain is counted. One that runs out of steps may have up to 50 meV left. The size correction (after Kumagai and Oba) uses a static permittivity of 10.0.", "Aligned by the mean electrostatic potential, HSE06's valence-band top lies 0.30 eV below r²SCAN's, and its conduction-band bottom 0.07 eV above r²SCAN's, whose gap is 1.94 eV with the supercell's settings. Unless it is said below, a deep level stays put while those edges move, so its depth changes by that edge's shift.", "With r²SCAN, VASP also relaxed the states that are stable or nearly so in a larger supercell, of 96 atoms whose images lie 13.4 Å apart, and corrected them likewise. That changed their energies by −0.12 eV at +2, −0.06 eV at +1, −0.02 eV at 0 and −0.04 eV at −1. The results include those changes, while the structures, the relaxation that follows a capture and any other state's energy are the first cell's. Counting from the valence-band top, the first cell alone gave (+1/0) at 0.30 eV; (0/−1) at 2.06 eV.", "At a charge of +1, with one unpaired electron and 82% of the atoms' spin on one V, it has 4 P at 2.35 Å, where Ga had 4 P at 2.37 Å. At a charge of 0, with two unpaired electrons and 89% of the atoms' spin on one V, it has 4 P at 2.40 Å, where Ga had 4 P at 2.37 Å. At a charge of −1, with three unpaired electrons and 90% of the atoms' spin on one V, it has 4 P at 2.43 Å, where Ga had 4 P at 2.37 Å.", "These energies put the crystal 3 meV per atom above its competing phases of other formulas, which is within the functional's error, so it is taken as level with them, which narrows the chemical potentials' range or fixes them.", "At a charge of +1 the defect can capture an electron from the conduction-band bottom, which frees 1.98 eV. The atoms then move, by 0.8 amu^½ Å in mass-weighted distance, and give 0.18 eV to phonons, so the emission peaks at 1.80 eV. Of that relaxation, 0.05 eV is the correction for the cell's size, mostly for the ions' polarisation beyond it. The motion and its forces are only those within the cell. By the forces that set off that motion, the phonons' mean energy is 46 meV, and so the Huang–Rhys factor is 3.8. That makes the band 0.21 eV wide at half its height in the cold, and 0.25 eV at 300 K. The two states' parabolas cross 4.5 eV up, which is the classical barrier to capture without light. Any error in HSE06's gap passes into these energies. Stiff modes rule the phonons' mean energy, so the Huang–Rhys factor is a lower bound. This isn't the light of a transition within V's own d or f shells, which wasn't calculated. In our tests in GaN, this method's emission peaks were 0.15 to 0.9 eV too low."]}, "run_times": {"this_property": ["Our DFT code, r²SCAN single point (8 atoms, 54 k-points): 3 s on 4 vCPUs (AMD EPYC 9R45).", "Our DFT code, HSE06 single point with band energies (8 atoms, 54 k-points, bands at 1 k-point): 11 s on 16 vCPUs (AMD EPYC).", "Our DFT code, r²SCAN single point with band energies (8 atoms, 108 k-points, bands at 4 k-points): 4 s on 4 vCPUs (AMD EPYC).", "Our DFT code, r²SCAN DFPT Γ-point phonons, permittivity and Born charges with their ground state (8 atoms, 5×5×5 k-mesh, 5×5×5 k-mesh for the density and further k-points of its own for the field's response): 39 s on 4 vCPUs (Intel Xeon 6975P-C).", "pydefect, finite-size charge corrections, 23 runs: 2 to 3 s each on 4 vCPUs, summing to 50 s.", "Its runs, timed or not, include those on the perfect crystal, and any on an element, but not those behind its hull of competing phases."]}}